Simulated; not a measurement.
{"formula": "SbPO4", "space_group": "P2_1/m", "property": "point defect", "of": {"defect": "Sn on Sb's site"}, "method": {"name": "r²SCAN+rVV10 supercell at one k-point, searched from several starting structures in PBEsol, relaxed in VASP, given its energies by single points in our DFT code, corrected for its size, and set against HSE06's band edges", "program": "VASP 6.6.1 for the supercells' structures, with our DFT code for their energies, our DFT code for the band edges and the permittivity, and pydefect 0.10.1 for the correction", "known_error": "Twenty donors' levels were 0.15 eV from measured ones on average, but the seven deeper than 0.1 eV were 0.4 off and the worst 1.4; formation energies were 0.5 eV off for Schottky and Frenkel pairs, nearly all in halides, and a like calculation of neutral oxygen vacancies was 0.8 eV off. All those tests but the oxygen vacancies' had VASP's energies for the supercells, and not our DFT code's. The cells weren't relaxed again in our DFT code, which would usually change the energies only slightly. A capture's relaxation and emission peak are more sensitive to that."}, "notes": ["Charges from +1 to −1 were calculated, in a supercell of 48 atoms whose images lie 9.5 Å apart. There, at one mean-value k-point, away from Γ, VASP relaxed nine defect structures with PBEsol, and then, with r²SCAN+rVV10, the best at each charge that the defect held. A relaxation stops, often at its first step in the second functional, once it is predicted to gain under 4 meV more in the first or 8 meV in the second, and that gain is counted. One that runs out of steps may have up to 50 meV left. The size correction (after Kumagai and Oba) uses a static permittivity of 6 to 33 by axis.", "The remaining notes are on the crystal's structure and ground state.", "The gap in r²SCAN+rVV10 is typically 20 to 30% too narrow, by our tests."], "caution": "Some of these results are doubtful; see the notes after them.", "structure": {"cell": {"a": 4.728, "b": 6.761, "c": 5.069, "beta": 94.91}, "sites": [["Sb", "2e", 0.2044, 0.25, 0.1733], ["P", "2e", 0.7227, 0.25, 0.6083], ["O", "2e", 0.3948, 0.25, 0.5523], ["O", "2e", 0.8277, 0.25, 0.3251], ["O", "4f", 0.1758, 0.5698, 0.2301]], "relaxed_in": "r²SCAN+rVV10", "starting_structure": "a calculated one from the Materials Project"}, "values": {"host_band_gap_eV": 5.46, "stable_charges": [1, 0, -1], "transition_levels": [{"charges": "+1/0", "above_valence_band_eV": 1.68, "below_conduction_band_eV": 3.79}, {"charges": "0/-1", "above_valence_band_eV": 2.0, "below_conduction_band_eV": 3.46}], "formation_energy_with_fermi_level_at_valence_band_top_eV": {"+1": -0.41, "0": 1.27, "-1": 3.27}, "formation_energy_with_fermi_level_in_mid_gap_eV": 0.54, "growth_for_these_energies": {"favours_the_defect": "most", "chemical_potentials_from_elements_at_0_K_eV": {"Sn": -0.7, "Sb": 0.0}, "in_equilibrium_with": ["solid SnPO₄ (structure by analogy)"]}, "unpaired_electrons": {"+1": 0, "0": 1, "-1": 0}, "capture_of_a_carrier": {"charge_before": 0, "captures": "electron", "zero_phonon_line_eV": 3.46, "relaxation_energy_eV": 1.28, "mean_phonon_energy_meV": 71, "huang_rhys_factor": 18.0, "classical_barrier_to_nonradiative_capture_eV": 0.93, "emission_peak_if_radiative_eV": 2.18, "emission_width_at_300_K_eV": 0.76}}, "ground_state": {"method": "r²SCAN+rVV10", "program": "our DFT code", "energy_above_hull_meV_per_atom": 0, "magnetic_order": "none"}, "notes_on_the_results": {"notes": ["Aligned by the mean electrostatic potential, HSE06's valence-band top lies 0.52 eV below r²SCAN+rVV10's, and its conduction-band bottom 0.38 eV above r²SCAN+rVV10's, whose gap is 4.56 eV with the supercell's settings. These values leave out spin–orbit coupling, which narrows the ground state's gap by 0.03 eV. Unless it is said below, a deep level stays put while those edges move, so its depth changes by that edge's shift.", "The formation energies and levels are from single points in our DFT code with r²SCAN+rVV10, at the same k-point, on the structures that VASP relaxed: the perfect cell's and the defect's at charges of +1, 0 and −1. The elements' energies are our DFT code's too, as the chemical potentials are. The structures, the spins, the orbitals that decide which states count and the relaxation that follows a capture are VASP's. So are r²SCAN's own gap and band edges above, and the energy by which the perfect crystal traps a carrier, which therefore compares only roughly with the energies here.", "At a charge of −1, it has 4 O at 2.17 to 2.29 Å, where Sb had 4 O at 2.00 to 2.19 Å. At a charge of 0, with one unpaired electron and 57% of the atoms' spin on one Sn, it has 4 O at 2.01 to 2.17 Å, where Sb had 4 O at 2.00 to 2.19 Å. At a charge of +1, it has 5 O at 1.96 to 2.08 Å, where Sb had 4 O at 2.00 to 2.19 Å, and lies 0.4 Å off the site, and one O atom has moved 0.8 Å towards the defect's site.", "At a charge of 0 the defect can capture an electron from the conduction-band bottom, which frees 3.46 eV. The atoms then move, by 3.6 amu^½ Å in mass-weighted distance, and give 1.28 eV to phonons, so the emission peaks at 2.18 eV. Of that relaxation, 0.47 eV is the correction for the cell's size, mostly for the ions' polarisation beyond it. The motion and its forces are only those within the cell. By the forces that set off that motion, the phonons' mean energy is 71 meV, and so the Huang–Rhys factor is 18. That makes the band 0.71 eV wide at half its height in the cold, and 0.76 eV at 300 K. The two states' parabolas cross 0.93 eV up, which is the classical barrier to capture without light. Any error in HSE06's gap passes into these energies. Stiff modes rule the phonons' mean energy, so the Huang–Rhys factor is a lower bound. The electron is taken from its band's edge, though by this method it first traps itself in this crystal, by 1.00 eV, which would lower the zero-phonon line by as much. In our tests in GaN, this method's emission peaks were 0.15 to 0.9 eV too low.", "O₂ is taken as no richer than at 1000 K and 1 bar, and all else is at 0 K. With the Fermi level less than 0.41 eV above the valence-band top, or less than 2.19 eV below the conduction-band bottom, its energy is below zero, so it would form until it had pushed the Fermi level back.", "Only the nearest neighbours are listed, so longer bonds may be left out. HSE06 often makes so wide a gap too narrow, by a few tenths of an eV or, in the widest, by over 2 eV, so levels may lie further from one edge or both than is given, and one just inside the true gap may be missed. The edges' error also passes into the formation energies of charged states, and of those with a shallow or localised carrier."]}, "run_times": {"this_property": ["Our DFT code, r²SCAN single point, 2 runs (12 atoms): 7 s (60 k-points) and 16 s (240 k-points) on 4 vCPUs (AMD EPYC).", "Our DFT code, r²SCAN single point with band energies (12 atoms, 60 k-points, bands at 128 k-points): 8 s on 16 vCPUs (AMD EPYC).", "Our DFT code, r²SCAN single point with band energies, 2 runs (12 atoms): 8 s (108 k-points, bands at 4 k-points) and 10 s (60 k-points, bands at 29 k-points) on 4 vCPUs (AMD EPYC).", "Our DFT code, HSE06 single point with band energies (12 atoms, 45 k-points, bands at 6 k-points): 54 s on 16 vCPUs (AMD EPYC).", "Our DFT code, r²SCAN DFPT Γ-point phonons, permittivity and Born charges with their ground state (12 atoms, 60 k-points, further k-points of its own for the field's response): 22 s on 16 vCPUs (AMD EPYC).", "pydefect, finite-size charge corrections, 10 runs: 2 s each on 4 vCPUs (AMD EPYC), summing to 20 s.", "Our DFT code, r²SCAN+rVV10 single point, 4 runs (48 atoms, 1 k-point): from 24 s (charged cell) to 47 s (spin-polarised) on 4 vCPUs (Intel Xeon), summing to 2.0 min.", "Our DFT code, r²SCAN+rVV10 single point with band energies (12 atoms, 108 k-points, bands at 4 k-points): 11 s on 4 vCPUs (Intel Xeon).", "Its runs, timed or not, include those on the perfect crystal, and any on an element, but not those behind its hull of competing phases."]}}